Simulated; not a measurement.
{"fragment": "cyclo[C(CH2CH3)(Si)CHCHCHCH]", "formula": "SiC7H9", "face": "CoSi₂(110)", "about": "Part of a network of reactions for the thermal atomic layer deposition of CoSi2 on itself. The slab was cut from the crystal at rev-vdW-DF2's lattice (a = 5.349 Å), and is 7.6 Å thick, with its lowest 60% of atoms held and Co and Si outermost. In rev-vdW-DF2 its surface energy is 16% above that of the lowest face that was tried, (111), at chemical potentials midway between those of the film's equilibria with its two neighbouring solids. In rev-vdW-DF2's tests of this slab with Cl, CO and an adatom, a finer k-mesh than the energies' moved an energy of adsorption by up to 0.03 eV (1.8%), a wider cell (where the site was the same) by 0.02 eV (1.3%), and more held layers by 0.03 eV (1.8%), where the percentages are of those energies' mean size.", "method": "Plane-wave PAW DFT. rev-vdW-DF2 made the structures and vibrations, from starts that learned potentials proposed, and r²SCAN+rVV10, optB88-vdW and RPBE are single points on those structures. optB88-vdW is close kin to rev-vdW-DF2, so their agreement shows little, and RPBE has no dispersion, so it binds large fragments too weakly. A star marks what is adsorbed. Each fragment is alone in its cell on a clean face, where a film that grows is crowded and rough. Energies are electronic, with no zero-point energy unless they say so. The slab is Co30Si60, with its lowest 54 atoms held, in a cell of 1.21 nm² by 25 Å, with a dipole correction. Its k-mesh is 2×2 shifted for structures and 3×3 shifted for energies, which are extrapolated from a Gaussian smearing of 0.2 eV. Each energy had a search for lower electronic states. rev-vdW-DF2's also tested for a magnet, and the other methods have spin only where it found one. Free molecules and solids were relaxed in rev-vdW-DF2 too, in cells and meshes of their own, and each method has one cutoff for them and the slab. Atoms count as bonded within 1.22 times the sum of their covalent radii plus 0.1 Å, and hollows of different stacking aren't told apart. Wavenumbers are with the slab held still, so by the reduced mass the stretch of a bond to one of its atoms is too low, by up to about half where that atom is much the lighter.", "search": "The learned potential PET-MAD relaxed 112 starts, which were made by docking it at random sites. It then tried 96 changes to the lowest. Another learned potential relaxed 144 more starts. DFT relaxed 5 of the proposed structures.", "known_errors": ["Against 9 binding energies of H, O and small molecules on Ru, Rh and Ir, derived from measurements, the mean absolute error was 0.33 eV (29% of the mean size) in rev-vdW-DF2, 0.49 (43%) in r²SCAN+rVV10, 0.33 (29%) in optB88-vdW and 0.29 (25%) in RPBE. In rev-vdW-DF2, all of them were too strong. RPBE's error is mostly that of NH₃ and two alkanes, which it binds too weakly or not at all. In rev-vdW-DF2, 7 differences between them of over 0.2 eV (0.61 on average) were 25% off, and 100% had the right sign. So rev-vdW-DF2 missed our pass mark (0.2 eV and 25%, with differences under 50% off and 85% right in sign). Trends between faces are barely tested. No measured case had a halogen, a precursor or a large ligand, or was on Mo or a compound.", "A random 75 early fragments were searched again, about three times as hard and from another seed. In rev-vdW-DF2 that found a state over 0.1 eV lower (3% of a mean formation energy) in 6 of them, by at most 0.8 eV. The larger ones among them had had about 50 to 65 starts on PET-MAD, where later ones have 112."], "first_starts_that_became_something_else_on_PET-MAD": {"[CH3][CH2][C]12[CH][CH][CH][CH]1[Si]2*": 12, "(EtCp)* + Si*": 8, "[CH3][CH2][C]12[CH][CH][CH]3[CH]1[Si]32*": 8, "cyclo[C(CH2CH3)CH(Si)CHCHCH]*": 6, "others": 5}, "formation_energy_eV": {"reaction": "7 CH4(g) + SiH4(g) → cyclo[C(CH2CH3)(Si)CHCHCHCH]* + 11.5 H2(g)", "rev-vdW-DF2": 5.83, "r²SCAN+rVV10": 6.57, "optB88-vdW": 5.96, "RPBE": 7.86, "range": "2.03 eV, 31% of their mean size (0.74 eV without RPBE)", "signs": "agree"}, "in_rev-vdW-DF2": {"bonded": "Si to 2 Co and 4 Si", "bonds_to_the_slab_Å": {"Si9–Co(s)": [2.52, 2.54], "Si9–Si(s)": [2.57, 2.6, 2.61, 2.63]}, "own_bonds_Å": {"C1–C5": 1.53, "C5–C8": 1.53, "C8–Si9": 1.98, "C8–C10": 1.48, "C10–C12": 1.37, "C12–C14": 1.44, "C8–C16": 1.49, "C14–C16": 1.38}, "bader_charge_e": 0.18, "bader_charges_e": {"C1": 0.02, "C5": 0.07, "C8": -0.53, "Si9": 0.7, "C10": -0.06, "C12": -0.04, "C14": -0.05, "C16": -0.1}, "work_function_eV": {"clean": 5.09, "with_it": 4.37}, "d_band_centre_of_the_bonded_atoms_when_clean_eV": -1.17, "largest_move_of_a_slab_atom_Å": 0.36, "wavenumbers_cm-1": "44 52 61 93 111 132 166 191 224 239 248 296 392 419 557 574 701 742 759 792 807 844 887 904 955 1011 1020 1051 1063 1077 1147 1184 1252 1270 1313 1365 1373 1410 1433 1441 1448 1501 2907 2918 2946 2988 3016 3109 3117 3128 3134", "poses_and_their_eV_above_it_on_the_structures_mesh": [["Si to 2 Co and 4 Si", 0.0], ["Si to 2 Co and 4 Si", 0.04], ["Si to 3 Co and 4 Si; C to 1 Si (×2)", 0.18], ["Si to 3 Co and 4 Si; C to 1 Si (×2)", 0.22]], "structure_Å": "C1 0.00 0.00 3.89; H2 0.84 -0.44 4.44; H3 0.37 0.27 2.89; H4 -0.29 0.93 4.40; C5 -1.17 -0.98 3.81; H6 -1.52 -1.23 4.83; H7 -0.83 -1.93 3.37; C8 -2.37 -0.46 3.01; Si9 -1.97 -0.31 1.08; C10 -2.97 0.85 3.32; H11 -2.39 1.76 3.49; C12 -4.34 0.76 3.28; H13 -5.04 1.59 3.40; C14 -4.71 -0.60 2.99; H15 -5.72 -0.99 2.94; C16 -3.56 -1.35 2.85; H17 -3.49 -2.44 2.76; Co(s) -4.18 -1.10 0.17; Co(s) 0.23 0.45 0.06; Si(s) -3.78 1.18 0.02; Si(s) -2.47 -2.64 -0.04; Si(s) -1.47 2.02 0.01; Si(s) -0.15 -1.84 0.05"}, "run_times": ["a search for a fragment's poses with the learned potential PET-MAD (107 atoms): 921 s on 16 vCPUs (AMD EPYC).", "relaxations with a learned potential, and not DFT (107 atoms): 36 s on one shared H100.", "rev-vdW-DF2 relaxation of a slab, 6 runs (90 to 107 atoms): 25 to 1,031 s each on 16 vCPUs (AMD EPYC, Intel Xeon).", "rev-vdW-DF2 single point on a slab, with a search for lower electronic states, 3 runs (90 to 107 atoms): 59 to 597 s each on 16 vCPUs (AMD EPYC, Intel Xeon).", "r²SCAN+rVV10 single point on a slab, with a search for lower electronic states, 2 runs (90 to 107 atoms): 132 to 202 s each on 16 vCPUs (AMD EPYC).", "optB88-vdW single point on a slab, with a search for lower electronic states, 2 runs (90 to 107 atoms): 106 to 154 s each on 16 vCPUs (Intel Xeon).", "RPBE single point on a slab, with a search for lower electronic states, 2 runs (90 to 107 atoms): 38 to 79 s each on 16 vCPUs (AMD EPYC, Intel Xeon).", "rev-vdW-DF2 force constants of an adsorbate by finite differences in the DFT code, 3 runs (107 atoms): 603 to 1,339 s each on 16 vCPUs (AMD EPYC, Intel Xeon)."]}